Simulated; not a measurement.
{"molecule": "Hf(tBu)Cl3", "what": "How (tert-butyl)trichlorohafnium ionises, takes up an electron and breaks into ions, in the gas", "formula": "C4H9Cl3Hf", "ligands": {"tBu": "tert-butyl"}, "about": "Each species is calculated as one molecule in vacuum, in its lowest form found. Molecules are chosen to fill series, and some have never been made.", "series": ["The ions of M(tBu)Cl3, in the gas", "The ions of HfCl3X, in the gas", "Ions by the loss of tBu from M(tBu)Cl3, in the gas", "Ions by the loss of X from HfCl3X, in the gas", "Ions by the loss of Cl from M(tBu)Cl3, in the gas", "Ions by the loss of Cl from HfCl3X, in the gas"], "method": {"program": "PySCF 2.15.1, with density fitting. Our own code converges most of its orbitals, by direct minimisation, moves the atoms, and does some of its sums in a faster order.", "structures": "Relaxed in ωB97X-D3(BJ) and def2-TZVP (def2-SVP on C and H past 12 atoms), with core potentials beyond Kr, and with diffuse s and p functions for an anion. Differences of its forces gave the harmonic vibrations. Hirshfeld's charges and spins rest on spherical, spin-restricted Hartree–Fock atoms in their ground configurations, with fractional fillings.", "search": "A neutral's shapes, conformers and spins were searched with the learned potential OrbMol-v2, and then with DFT. Each ion was relaxed in its likely spins, first in def2-SVP, from the neutral's structure, from forms that the potential proposed and, with up to 8 atoms, from stretched and bent ones. It's the lowest form that any start reached, even if its bonds changed. Other isomers weren't searched for, and may lie lower.", "energies": "Differences of single points on those structures, with all electrons and scalar relativity (X2C), in x2c-TZVPPall with diffuse s, p and d functions (on H, x2c-TZVPall with a diffuse s). Each electronic state is the lowest found in ωB97X-D3(BJ), and the other methods start from it. Open shells are unrestricted, and so is a singlet where that was found to lower it. The main method is ωB97M-V, whose VV10 term is added after convergence, and B2GP-PLYP is a double hybrid. Each species has the spin that is lowest in ωB97M-V, unless all three other functionals put another lower. PBE0, and r²SCAN more so, tend to spread a hole or an extra electron too widely, which makes such ions too stable. An anion counts only if it holds its electron, in ωB97M-V and at its own structure, since the energy of one that doesn't depends on the basis.", "shared_terms": "Every method's value includes the same spin–orbit shift, from two-component X2C with Boettger's screening, in a split-valence basis, with 30% exact and 70% non-collinear Slater exchange, whose spin part is scaled where a transition metal's spin would otherwise change. In tests that scaling itself lowered a state by up to 0.14 eV (2% of an ionisation energy), and which states had it isn't recorded. The shift can also miss much of a degenerate level's lowering, which matters most in small radicals of heavy metals. Adiabatic values and thresholds are for 0 K, with the same unscaled zero-point energies. Vertical ones have none. An affinity is positive where the anion lies below the neutral.", "neutrals_whose_search_was_refined_in_PBE0-D3(BJ)_in_dft": ["Hf(tBu)Cl3", "HfCl3", "tBu"]}, "checks_against_measurements": ["On 24 measured vertical ionisation energies of transition metals' compounds (d⁰ and d¹⁰ halides and oxides, metallocenes and two carbonyls), ωB97M-V is off by a mean of 0.22 eV (2.3%), which passes the limit of 5% that was set beforehand, as do its trends. It had no case like this one, so this counts as unchecked.", "On 23 measured adiabatic ionisation energies of transition metals' compounds (small oxides, carbonyls, Cp compounds and three monofluorides), ωB97M-V is off by a mean of 0.22 eV (2.9%), which passes the limit of 5% that was set beforehand, as do its trends. It had no case like this one, so this counts as unchecked.", "On 36 measured adiabatic electron affinities of transition metals' compounds (mostly oxides and carbonyls, with only two halides), ωB97M-V is off by a mean of 0.20 eV (9.8%), which passes the limit of 12% that was set beforehand, as do its trends. It had no case like this one, so this counts as unchecked.", "On 14 measured vertical detachment energies (two thirds of them of metal halides' closed-shell anions), ωB97M-V is off by a mean of 0.13 eV (2.7%), but that is too few to judge. It gave no value for 1 more. Its mean signed error is -2.0%, and its largest is 0.22 eV. Its differences between related molecules are 17% off, and 5 of the 5 that are clearly not zero have the right sign. The other methods' mean errors are PBE0-D3(BJ) 11.1% on 14, r²SCAN-D4 15.0% on 14, B2GP-PLYP-D3(BJ) 5.4% on 14, CCSD(T) 1.2% on 14.", "On 16 measured thresholds of dissociative ionisation (of halomethanes, three hydrides and three carbonyls), ωB97M-V is off by a mean of 0.25 eV (2.1%), which passes the limit of 3% that was set beforehand, as do its trends. It had no case like this one, so this counts as unchecked.", "Vertical affinities and the other thresholds have no check of their own."], "check_of_the_search": "120 of these molecules, of up to 25 atoms, were drawn at random and calculated again from other starts, with twice the search. Of 63 main-group ones, 59 kept their ionisation energies and adiabatic affinity within 0.05 eV (about 0.5% of an ionisation energy), and in 1 a value changed by over 0.2 eV or only one search found the ion. Of 57 with a transition metal, 54 kept their ionisation energies and adiabatic affinity within 0.05 eV (about 0.5% of an ionisation energy), and in none a value changed by over 0.2 eV or only one search found the ion.", "check_in_a_second_code": "Psi4 1.11 repeated ωB97M-V's single points for 56 small molecules drawn at random, from its own first guess and with no search for the electronic state. Of 99 adiabatic ionisation energies and affinities, 88 agree within 0.02 eV (about 0.2% of an ionisation energy, or 1% of an affinity), and 9 differ by over 0.1 eV. In 8 of those Psi4's total energies are the higher, as they would be if it stopped in a higher state. The median difference is 0.3 meV. ", "ionisation": {"vertical_ionisation_energy": {"eV": {"ωB97M-V": 9.0, "PBE0-D3(BJ)": 8.84, "r²SCAN-D4": 8.7, "B2GP-PLYP-D3(BJ)": 8.96}, "agreement": "They agree on its sign, and span 0.30 eV (3% of ωB97M-V's).", "of_which_eV": {"spin–orbit": 0.0}}, "adiabatic_ionisation_energy": {"eV": {"ωB97M-V": 8.21, "PBE0-D3(BJ)": 8.04, "r²SCAN-D4": 7.93, "B2GP-PLYP-D3(BJ)": 8.2}, "agreement": "They agree on its sign, and span 0.28 eV (3% of ωB97M-V's).", "of_which_eV": {"zero-point": -0.02, "spin–orbit": 0.01}}, "the_ion's_relaxation_from_the_neutral's_structure_in_ωB97M-V_eV": -0.77, "the_orbital_that_is_emptied_in_ωB97M-V": {"percent_on": {"C 2p": 54, "H 1s": 17, "Hf 5d": 17}, "rms_radius_Å": 1.8, "without_that_electron_it_is_a": "doublet"}}, "attachment": {"vertical_electron_affinity": {"eV": {"ωB97M-V": 0.22, "PBE0-D3(BJ)": 0.2, "r²SCAN-D4": 0.19, "B2GP-PLYP-D3(BJ)": 0.05}, "agreement": "They leave its sign open, as one is within 0.05 eV of zero, and span 0.17 eV (77% of ωB97M-V's).", "of_which_eV": {"spin–orbit": 0.05}}, "adiabatic_electron_affinity": {"eV": {"ωB97M-V": 0.77, "PBE0-D3(BJ)": 0.72, "r²SCAN-D4": 0.73, "B2GP-PLYP-D3(BJ)": 0.66}, "agreement": "They agree on its sign, and span 0.11 eV (14% of ωB97M-V's).", "of_which_eV": {"zero-point": 0.03, "spin–orbit": -0.02}}, "anion's_vertical_detachment_energy": {"eV": {"ωB97M-V": 1.78, "PBE0-D3(BJ)": 1.75, "r²SCAN-D4": 1.79, "B2GP-PLYP-D3(BJ)": 1.67}, "agreement": "They agree on its sign, and span 0.12 eV (7% of ωB97M-V's).", "of_which_eV": {"spin–orbit": 0.01}}, "the_ion's_relaxation_from_the_neutral's_structure_in_ωB97M-V_eV": -0.58, "the_extra_electron's_orbital_in_the_relaxed_anion_in_ωB97M-V": {"percent_on": {"Hf 5d": 66, "Hf 6s": 17, "Cl 3p": 7, "beyond the free atoms' filled and partly filled shells": 8}, "rms_radius_Å": 1.8, "without_that_electron_it_is_a": "singlet"}}, "breaking": {"a_threshold_is": "The least energy that an electron has to bring, for two parts at rest in their lowest forms. An ion can appear later than that, since no barrier or rate of breaking is calculated, and attachment happens only at the molecule's resonances, which aren't calculated either. A negative threshold means that the step gives out energy. To break a bond into neutrals or an ion pair, an electron usually has to excite the molecule first, which can take several eV more than the energy given. Only the breaks that are listed were calculated, and another, such as one within a ligand or the loss of H2 or HX, may need less.", "breaks": [{"parts": [{"species": "HfCl3", "name": "hafnium trichloride", "spins": {"HfCl3": "doublet", "HfCl3⁺": "singlet", "HfCl3⁻": "singlet"}, "in_ωB97M-V_eV": {"adiabatic ionisation energy": 7.78, "adiabatic electron affinity": 1.34}}, {"species": "tBu", "name": "tert-butyl radical", "spins": {"tBu": "doublet", "tBu⁺": "singlet", "tBu⁻": "singlet"}, "in_ωB97M-V_eV": {"adiabatic ionisation energy": 6.61, "adiabatic electron affinity": -0.14}}], "thresholds": [{"bond dissociation energy at 0 K": "Hf(tBu)Cl3 → HfCl3 + tBu", "eV": {"ωB97M-V": 2.99, "PBE0-D3(BJ)": 2.85, "r²SCAN-D4": 2.73, "B2GP-PLYP-D3(BJ)": 3.07}, "agreement": "They agree on its sign, and span 0.34 eV (11% of ωB97M-V's).", "of_which_eV": {"zero-point": -0.1, "spin–orbit": 0.06}}, {"dissociative ionisation": "e⁻ + Hf(tBu)Cl3 → HfCl3⁺ + tBu + 2 e⁻", "eV": {"ωB97M-V": 10.77, "PBE0-D3(BJ)": 10.6, "r²SCAN-D4": 10.51, "B2GP-PLYP-D3(BJ)": 10.82}, "agreement": "They agree on its sign, and span 0.31 eV (3% of ωB97M-V's).", "of_which_eV": {"zero-point": -0.08, "spin–orbit": 0.04}, "dissociation_energy_of_Hf(tBu)Cl3⁺_into_these_in_ωB97M-V_eV": 2.56}, {"dissociative ionisation": "e⁻ + Hf(tBu)Cl3 → HfCl3 + tBu⁺ + 2 e⁻", "eV": {"ωB97M-V": 9.6, "PBE0-D3(BJ)": 9.6, "r²SCAN-D4": 9.51, "B2GP-PLYP-D3(BJ)": 9.78}, "agreement": "They agree on its sign, and span 0.27 eV (3% of ωB97M-V's).", "of_which_eV": {"zero-point": -0.09, "spin–orbit": 0.06}, "dissociation_energy_of_Hf(tBu)Cl3⁺_into_these_in_ωB97M-V_eV": 1.4}, {"dissociative attachment": "e⁻ + Hf(tBu)Cl3 → HfCl3⁻ + tBu", "eV": {"ωB97M-V": 1.65, "PBE0-D3(BJ)": 1.65, "r²SCAN-D4": 1.63, "B2GP-PLYP-D3(BJ)": 1.74}, "agreement": "They agree on its sign, and span 0.11 eV (7% of ωB97M-V's).", "of_which_eV": {"zero-point": -0.11, "spin–orbit": 0.05}, "dissociation_energy_of_Hf(tBu)Cl3⁻_into_these_in_ωB97M-V_eV": 2.42}, {"dissociative attachment": "e⁻ + Hf(tBu)Cl3 → HfCl3 + tBu⁻", "eV": {"ωB97M-V": 3.13, "PBE0-D3(BJ)": 3.1, "r²SCAN-D4": 2.96, "B2GP-PLYP-D3(BJ)": 3.21}, "agreement": "They agree on its sign, and span 0.25 eV (8% of ωB97M-V's).", "of_which_eV": {"zero-point": -0.16, "spin–orbit": 0.06}, "dissociation_energy_of_Hf(tBu)Cl3⁻_into_these_in_ωB97M-V_eV": 3.9}, {"ion pair": "e⁻ + Hf(tBu)Cl3 → HfCl3⁻ + tBu⁺ + e⁻", "eV": {"ωB97M-V": 8.27, "PBE0-D3(BJ)": 8.4, "r²SCAN-D4": 8.41, "B2GP-PLYP-D3(BJ)": 8.45}, "agreement": "They agree on its sign, and span 0.18 eV (2% of ωB97M-V's).", "of_which_eV": {"zero-point": -0.1, "spin–orbit": 0.05}}]}, {"parts": [{"species": "Hf(tBu)Cl2", "name": "(tert-butyl)dichlorohafnium", "spins": {"Hf(tBu)Cl2": "doublet", "Hf(tBu)Cl2⁺": "singlet", "Hf(tBu)Cl2⁻": "singlet"}, "in_ωB97M-V_eV": {"adiabatic ionisation energy": 6.49, "adiabatic electron affinity": 0.96}}, {"species": "Cl", "name": "chlorine atom", "spins": {"Cl": "doublet", "Cl⁺": "triplet", "Cl⁻": "singlet"}, "in_ωB97M-V_eV": {"adiabatic ionisation energy": 12.99, "adiabatic electron affinity": 3.59}}], "thresholds": [{"bond dissociation energy at 0 K": "Hf(tBu)Cl3 → Hf(tBu)Cl2 + Cl", "eV": {"ωB97M-V": 5.43, "PBE0-D3(BJ)": 5.34, "r²SCAN-D4": 5.38, "B2GP-PLYP-D3(BJ)": 5.48}, "agreement": "They agree on its sign, and span 0.14 eV (3% of ωB97M-V's).", "of_which_eV": {"zero-point": -0.04, "spin–orbit": -0.03}}, {"dissociative ionisation": "e⁻ + Hf(tBu)Cl3 → Hf(tBu)Cl2⁺ + Cl + 2 e⁻", "eV": {"ωB97M-V": 11.92, "PBE0-D3(BJ)": 11.82, "r²SCAN-D4": 11.89, "B2GP-PLYP-D3(BJ)": 11.91}, "agreement": "They agree on its sign, and span 0.10 eV (1% of ωB97M-V's).", "of_which_eV": {"zero-point": -0.02, "spin–orbit": -0.05}, "dissociation_energy_of_Hf(tBu)Cl3⁺_into_these_in_ωB97M-V_eV": 3.71}, {"dissociative ionisation": "e⁻ + Hf(tBu)Cl3 → Hf(tBu)Cl2 + Cl⁺ + 2 e⁻", "eV": {"ωB97M-V": 18.42, "PBE0-D3(BJ)": 18.31, "r²SCAN-D4": 18.41, "B2GP-PLYP-D3(BJ)": 18.36}, "agreement": "They agree on its sign, and span 0.11 eV (1% of ωB97M-V's).", "of_which_eV": {"zero-point": -0.04, "spin–orbit": -0.01}, "dissociation_energy_of_Hf(tBu)Cl3⁺_into_these_in_ωB97M-V_eV": 10.21}, {"dissociative attachment": "e⁻ + Hf(tBu)Cl3 → Hf(tBu)Cl2⁻ + Cl", "eV": {"ωB97M-V": 4.47, "PBE0-D3(BJ)": 4.56, "r²SCAN-D4": 4.69, "B2GP-PLYP-D3(BJ)": 4.52}, "agreement": "They agree on its sign, and span 0.22 eV (5% of ωB97M-V's).", "of_which_eV": {"zero-point": -0.07, "spin–orbit": -0.03}, "dissociation_energy_of_Hf(tBu)Cl3⁻_into_these_in_ωB97M-V_eV": 5.25}, {"dissociative attachment": "e⁻ + Hf(tBu)Cl3 → Hf(tBu)Cl2 + Cl⁻", "eV": {"ωB97M-V": 1.85, "PBE0-D3(BJ)": 1.82, "r²SCAN-D4": 1.81, "B2GP-PLYP-D3(BJ)": 1.97}, "agreement": "They agree on its sign, and span 0.16 eV (9% of ωB97M-V's).", "of_which_eV": {"zero-point": -0.04, "spin–orbit": 0.01}, "dissociation_energy_of_Hf(tBu)Cl3⁻_into_these_in_ωB97M-V_eV": 2.62}, {"ion pair": "e⁻ + Hf(tBu)Cl3 → Hf(tBu)Cl2⁺ + Cl⁻ + e⁻", "eV": {"ωB97M-V": 8.33, "PBE0-D3(BJ)": 8.3, "r²SCAN-D4": 8.32, "B2GP-PLYP-D3(BJ)": 8.41}, "agreement": "They agree on its sign, and span 0.11 eV (1% of ωB97M-V's).", "of_which_eV": {"zero-point": -0.02, "spin–orbit": -0.01}}]}], "notes": ["In ωB97M-V the lowest dissociative ionisation here is e⁻ + Hf(tBu)Cl3 → HfCl3 + tBu⁺ + 2 e⁻, at 9.60 eV. It's the lowest in the other methods too.", "In ωB97M-V the lowest dissociative attachment here is e⁻ + Hf(tBu)Cl3 → HfCl3⁻ + tBu, at 1.65 eV. It's the lowest in the other methods too."]}, "structures": [{"species": "Hf(tBu)Cl3", "spin": "singlet", "in_ωB97X-D3(BJ)": {"parts": [{"part": "Hf", "count": 1, "Hirshfeld_charge_e": 0.65}, {"part": "tBu", "count": 1, "distances_Å": {"Hf–C": 2.17}, "Hirshfeld_charge_e": -0.08}, {"part": "Cl", "count": 3, "distances_Å": {"Hf–Cl": 2.335}, "Hirshfeld_charge_e": -0.19}], "angles_degrees": {"C–Hf–Cl": [105], "Cl–Hf–Cl": [113]}, "zero_point_energy_eV": 3.373, "atoms_Å": "Hf 0.000 0.000 0.000; C -0.732 2.605 -1.345; C 0.410 1.581 -1.428; C 1.752 2.223 -1.047; C 0.480 0.948 -2.826; H -1.709 2.159 -1.600; H -0.815 3.054 -0.341; H -0.559 3.434 -2.058; H 1.727 2.670 -0.039; H 2.583 1.498 -1.076; H 2.006 3.035 -1.755; H 1.284 0.197 -2.901; H -0.468 0.460 -3.109; H 0.687 1.722 -3.589; Cl 1.781 -1.495 -0.214; Cl -2.055 -0.901 -0.646; Cl -0.066 1.057 2.081"}}, {"species": "Hf(tBu)Cl3⁺", "spin": "doublet", "⟨S²⟩_in_ωB97M-V": 0.75, "starts_relaxed": {"by the learned potential": 20, "by DFT": 3}, "in_ωB97X-D3(BJ)": {"parts": [{"part": "Hf", "count": 1, "Hirshfeld_charge_e": 0.69, "Hirshfeld_spin": 0.17}, {"part": "tBu", "count": 1, "distances_Å": {"Hf–C": 2.368}, "Hirshfeld_charge_e": 0.6, "Hirshfeld_spin": 0.8}, {"part": "Cl", "count": 2, "distances_Å": {"Hf–Cl": 2.285}, "Hirshfeld_charge_e": -0.1, "Hirshfeld_spin": 0.0}, {"part": "Cl", "count": 1, "distances_Å": {"Hf–Cl": 2.296}, "Hirshfeld_charge_e": -0.1, "Hirshfeld_spin": 0.03}], "angles_degrees": {"C–Hf–Cl": [103, 118], "Cl–Hf–Cl": [109, 111, 112]}, "zero_point_energy_eV": 3.349, "atoms_Å": "Hf 0.000 0.000 0.000; C -0.435 2.512 -0.999; C 0.841 1.771 -1.328; C 2.152 2.330 -0.887; C 0.790 0.815 -2.495; H -1.343 1.871 -0.900; H -0.346 3.146 -0.108; H -0.695 3.152 -1.865; H 2.100 2.768 0.122; H 2.959 1.583 -0.933; H 2.434 3.151 -1.578; H 1.731 0.270 -2.645; H -0.053 0.085 -2.475; H 0.570 1.399 -3.411; Cl 1.674 -1.553 -0.066; Cl -2.016 -0.917 -0.606; Cl -0.089 0.908 2.095"}}, {"species": "Hf(tBu)Cl3⁻", "spin": "doublet", "⟨S²⟩_in_ωB97M-V": 0.75, "starts_relaxed": {"by the learned potential": 20, "by DFT": 2}, "in_ωB97X-D3(BJ)": {"parts": [{"part": "Hf", "count": 1, "Hirshfeld_charge_e": 0.39, "Hirshfeld_spin": 0.82}, {"part": "tBu", "count": 1, "distances_Å": {"Hf–C": 2.276}, "Hirshfeld_charge_e": -0.41, "Hirshfeld_spin": 0.06}, {"part": "Cl", "count": 1, "distances_Å": {"Hf–Cl": 2.433}, "Hirshfeld_charge_e": -0.35, "Hirshfeld_spin": 0.04}, {"part": "Cl", "count": 2, "distances_Å": {"Hf–Cl": 2.432}, "Hirshfeld_charge_e": -0.32, "Hirshfeld_spin": 0.04}], "angles_degrees": {"C–Hf–Cl": [94, 95, 132], "Cl–Hf–Cl": [100, 143]}, "zero_point_energy_eV": 3.342, "atoms_Å": "Hf 0.000 0.000 0.000; C 0.141 -3.159 -0.327; C 0.015 -1.920 -1.223; C 1.244 -1.826 -2.140; C -1.250 -2.059 -2.078; H 0.152 -4.092 -0.936; H 1.063 -3.143 0.276; H -0.709 -3.241 0.375; H 1.339 -2.726 -2.787; H 1.187 -0.951 -2.814; H 2.182 -1.743 -1.563; H -1.229 -3.002 -2.670; H -1.365 -1.223 -2.786; H -2.163 -2.089 -1.455; Cl -1.503 0.819 1.729; Cl 1.913 -0.630 1.363; Cl -0.692 1.412 -1.854"}}], "run_times": ["ωB97X-D3(BJ) relaxations of a neutral species, with its vibrations, and its single points in four functionals and with spin–orbit coupling, and its ions at that structure, its Hartree–Fock orbitals and its dipole in small fields, in PySCF, 2 runs (16 to 17 atoms): 1,119 to 1,419 s each on 8 vCPUs (AMD EPYC, Intel Xeon).", "search over the ions' shapes, conformers and spins, with the learned potential OrbMol-v2, 4 runs (4 to 17 atoms): 16 to 98 s each on 4 vCPUs (AMD EPYC, Intel Xeon).", "ωB97X-D3(BJ) relaxations of a cation, with its vibrations, and its single points in four functionals and with spin–orbit coupling, in PySCF, 2 runs (16 to 17 atoms): 955 to 2,156 s each on 8 vCPUs (AMD EPYC, Intel Xeon).", "ωB97X-D3(BJ) relaxations of an anion, with its vibrations, and its single points in four functionals and with spin–orbit coupling, in PySCF, 2 runs (16 to 17 atoms): 1,668 to 2,188 s each on 8 vCPUs (Intel Xeon).", "ωB97X-D3(BJ) relaxations of a neutral species, with its vibrations, and its single points in four functionals and with spin–orbit coupling, and its ions at that structure, its Hartree–Fock orbitals and its dipole in small fields, in PySCF, 3 runs (1 to 13 atoms): 20 to 545 s each on 4 vCPUs (AMD EPYC).", "ωB97X-D3(BJ) relaxations of a cation, with its vibrations, and its single points in four functionals and with spin–orbit coupling, in PySCF, 3 runs (1 to 13 atoms): 14 to 374 s each on 4 vCPUs (AMD EPYC).", "ωB97X-D3(BJ) relaxations of an anion, with its vibrations, and its single points in four functionals and with spin–orbit coupling, in PySCF, 3 runs (1 to 13 atoms): 13 to 726 s each on 4 vCPUs (AMD EPYC).", "search over shapes, conformers and spins, with the learned potential OrbMol-v2 (16 atoms): 50 s on 4 vCPUs (AMD EPYC)."]}